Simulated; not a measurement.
{"formula": "Pd6Cu5Al", "space_group": "Cmmm", "property": "optical response and colour of a metal", "method": {"name": "r²SCAN", "program": "dft", "known_error": "In our tests on 21 metals, its reflectance near 633 nm missed the measured one by 4 percentage points in the median, but by 19 to 28 in copper, TiN and AuAl₂, and in an earlier test by 38 in VN."}, "notes": ["The spectrum is that of independent particles, without local fields or spin–orbit coupling. The free electrons' damping isn't calculated, but taken as 0.1 eV. The transitions between bands are smeared by 0.1 eV, and their lifetimes, which would smooth peaks and dips, are left out.", "A reflectance is a flat surface's at normal incidence, and the colour is that of its mirror reflection in daylight. They and ε are means over polarisations. The film is free-standing and has that mean ε, and the sunlight is AM1.5G. The sphere is far smaller than the wavelength, and a value for a range is a mean over photon energy.", "r²SCAN puts the filled d bands of Cu too high, so any transitions from them begin too low, in a true metal by some tenths of an eV.", "The lowest plasmon is taken as the first energy at which ε₁ rises through zero with an ε₂ under 2, or under 5 if that zero is sharp."], "structure": {"cell": {"a": 4.218, "b": 12.655, "c": 5.978}, "sites": [["Pd", "4k", 0, 0, 0.2549], ["Pd", "8n", 0, 0.3355, 0.2509], ["Cu", "2b", 0.5, 0, 0], ["Cu", "4i", 0, 0.1667, 0], ["Cu", "4j", 0, 0.1701, 0.5], ["Al", "2c", 0.5, 0, 0.5]], "relaxed_in": "r²SCAN", "starting_structure": "a calculated one from the Open Quantum Materials Database"}, "values": {"unscreened_plasma_energy_of_free_electrons_eV": 5.46, "least_unscreened_plasma_energy_over_polarisations_eV": 5.33, "polarisation_of_plasmon_and_onset": "none, as they are those of the mean ε", "lowest_plasmon_eV": null, "interband_onset_eV": null, "reflectance_percent": {"450 nm": 55, "550 nm": 61, "633 nm": 65, "650 nm": 65}, "permittivity_at_633_nm": {"ε1": -10, "ε2": 19}, "interband_ε2": {"0.5 eV": 25, "0.75 eV": 22, "1 eV": 33, "1.25 eV": 33, "1.5 eV": 30, "2 eV": 18, "3 eV": 9.4, "5 eV": 5.0}, "plasmonic_quality_−ε1/ε2_at_633_nm": 0.52, "colour_CIELAB": {"L*": 83, "a*": 1, "b*": 6, "C*": 6}, "sunlight_absorbed_by_an_opaque_piece_percent": 36, "daylight_through_a_10_nm_film_percent": 27, "width_of_hyperbolic_range_eV": 0.0, "absorption_of_a_small_sphere_in_water_um2_per_um3": {"400 to 700 nm": 20, "700 to 1350 nm": 4.5}, "mean_interband_ε2_from_800_to_2500_nm": 29}, "ground_state": {"method": "r²SCAN", "program": "dft", "energy_above_hull_meV_per_atom": 0, "magnetic_order": "none"}, "notes_on_the_results": {"notes": ["The free electrons' plasma energy is 5.46 eV (5.5 along a, 5.3 along b and 5.5 along c). The mean ε₁ first rises through zero at 5.02 eV, but with an ε₂ of 5.0 that is too damped to count as a plasmon. The mean ε has no plasmon up to 24 eV.", "Up to 8 eV, the mean ε₂ of the transitions between bands has a local peak of 35 at 1.2 eV. It is already over 1 at 0.3 eV, the lowest energy that is looked at, so no onset is given.", "The absorption of a small sphere of it in water has no strong, clear peak between 0.5 and 5 eV, but rises to 72 μm² per μm³ by 5 eV. The sphere's plasmon needs ε₁ near −3.5 and a small ε₂.", "From 4.91 eV to 5.05 eV, ε₁ is negative for one polarisation and positive for another, and that is the widest of several such stretches. But to count as hyperbolic it has to be larger in size than ε₂ in both, and no such range is 0.05 eV wide. Within that stretch it comes nearest at 5.00 eV, where ε is −0.17 + 4.8i along a, −0.12 + 4.9i along b and 0.17 + 5.3i along c."]}, "run_times": {"this_property": ["r²SCAN single point with independent-particle optics (12 atoms, 420 k-points, 210-point k-mesh for the optics, 186 bands, k·p interpolation between the k-points): 3.6 min on 4 vCPUs (AMD EPYC)."]}}